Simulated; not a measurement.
{"property": "adsorption energy", "adsorbate": "H", "adsorbate_name": "hydrogen atom", "adsorbate_formula": "H", "surface": "bare Mo(110)", "series": ["Adsorption of single atoms on bare Mo(110), changing the element", "Adsorption of H on the close-packed faces of bare metals, changing the metal", "Adsorption of H on the metals, nitrides and oxides that meet in selective deposition, changing the surface"], "definition": "The energy of the slab with one adsorbate, less those of the relaxed clean slab and the free adsorbate, so that a negative one means binding. It has no zero-point, thermal or spin–orbit term.", "method": "Plane-wave PAW DFT, with a dipole correction and Gaussian smearing of 0.2 eV, extrapolated to none. r²SCAN+rVV10 relaxed the slabs at a cutoff of 570 eV with a Γ-centred 3×3 mesh. rev-vdW-DF2, vdW-DF2 and RPBE each relaxed the lowest structure and its references again, with no search of its own (so a looser form may be lower in it) and with the slab scaled to its own lattice, at 510 eV (570 for vdW-DF2). The free adsorbate is in a box, at Γ with 0.01 eV of smearing. The DFT code's cutoffs are the middle of a smooth edge, and its single points have its search for lower electronic states. The slab's runs have no spin, and that with the adsorbate was tested for a magnetic state.", "slab": "The slab was cut from the bulk crystal, with 4 atomic layers. The lowest 2 are held at the bulk's places. Its cell has 64 Mo, and one adsorbate on one side, which is 0.89 per nm².", "search": "The learned potential PET-MAD with D3 and another learned potential proposed poses from 128 starts and 12 further moves. DFT took a few steps in 4 trials, and went on to relax 3. The search didn't look for reactions with the surface or for sites beneath it, which may lie lower. Starts were put in contact, so a barrier may lie between the gas and a structure here.", "known_errors": "Against 21 measured energies of atoms, CH₃, CO and NO on late transition metals, most at a higher coverage than ours, r²SCAN+rVV10 failed our check. It missed them by 0.55 eV on average (23% of their mean), always binding too strongly, and changes between like cases by 0.14 eV (38%). The other methods' errors in the energies were 20% in rev-vdW-DF2, 8% in vdW-DF2 and 8% in RPBE. For CO and NO alone r²SCAN+rVV10's error was 51%, and it put CO on another site on 4 of 5 metals where it is measured on top. Against the RPA on its own structures, on Cu, Ru, Mo and TiN, r²SCAN+rVV10 bound molecules more strongly by 0.42 eV on average (44%, in 38 cases), and atoms and radicals by 0.45 eV (12%, in 17). rev-vdW-DF2 did so by 21% and 13%. In 70 random cases, two searches that were at least as thorough as this one differed by over 0.05 eV in five (by up to 1.2 eV, or about 50%), and in a sixth only one of them found a minimum with the molecule whole. So a lower structure is missed in a few per cent or more. In 25 cases, 1.3 to 2 times the area moved the energy by 0.02 eV on average (1%), and 0.19 at most. On ten metallic faces two more held layers moved CO's and O's energies by 0.06 eV on average (2%), and by 0.13 at most.", "adsorption_energy_eV": {"r²SCAN+rVV10": -3.15, "rev-vdW-DF2": -3.14, "vdW-DF2": -2.95, "RPBE": -2.88}, "agreement": "The 4 functionals agree on the sign. They span 0.27 eV, or 9% of r²SCAN+rVV10's value.", "the_same_from_half_of_H2_eV": {"r²SCAN+rVV10": -0.81, "rev-vdW-DF2": -0.71, "vdW-DF2": -0.51, "RPBE": -0.59}, "in_r²SCAN+rVV10": {"geometry": {"about": "A bond here is a distance within 0.4 Å of the sum of two covalent radii, or 0.3 Å with H.", "binding": "It is bonded to 3 Mo of the surface, in a hollow with no atom of the next layer beneath it.", "bonds_to_the_surface": {"adsorbate H to surface Mo": {"ang": [1.93, 2.03, 2.03], "bond_index_ICOBI": [0.28, 0.21, 0.21]}}, "height_of_its_lowest_H_over_the_outermost_Mo_ang": 1.11, "largest_move_in_the_slab_but_for_H_ang": {"Mo": 0.04}, "shortest_distance_to_its_periodic_images_ang": 10.89}, "parts_of_the_energy_eV": {"straining_the_slab": 0.02, "joining_the_two_in_those_shapes": -3.17}, "rVV10's_term_within_the_whole_eV": -0.04, "bader_charges_e": {"net_on_the_adsorbate's_atoms": -0.5, "at_its_closest_bonds_before_and_after": {"surface Mo": [-0.07, 0.13]}}, "work_function_clean_and_covered_eV": [4.74, 4.74], "d_band_centre_of_the_clean_site_from_the_fermi_level_eV": {"Mo": -0.22}, "moments_muB": {"free_adsorbate": 1.0, "clean_slab": 0.0, "slab_with_the_adsorbate": 0.0, "of_which_on_the_adsorbate_by_hirshfeld": 0.0}, "vibrations": {"about": "Harmonic and unscaled. The slab is fixed. Modes against the surface are rough, and those under 100 cm⁻¹ aren't listed.", "adsorbed_per_cm": [1162, 808, 802], "change_of_zero_point_energy_on_adsorption_eV": 0.17}, "other_relaxed_structures": [{"binding": "It is bonded to 2 Mo of the surface.", "closest_bonds": ["adsorbate H to surface Mo, 1.94 Å", "adsorbate H to surface Mo, 1.94 Å"], "energy_from_the_same_zero_eV": -2.96}], "structure": {"about": "In Å, from the slab's nearest atom, with z along the outward normal.", "cell_ang": [[10.891, 0.0, 0.0], [-3.63, 10.268, 0.0], [0.0, 0.0, 24.0]], "adsorbate": ["H -1.29 0.91 1.10"], "nearest_atoms_of_the_slab": ["Mo 0.00 0.00 0.00", "Mo -0.95 2.59 0.01", "Mo -2.76 0.03 0.01", "Mo -3.68 2.60 -0.02", "Mo -1.84 1.30 -2.14", "Mo 1.80 2.57 -0.02", "Mo -1.83 -2.56 -0.02", "Mo 0.89 1.30 -2.14", "Mo -0.93 -1.27 -2.14", "Mo 0.89 -2.55 -0.01"]}}, "as_the_other_functionals_relaxed_it": {"rev-vdW-DF2": {"lattice_longer_by_percent": 0.1, "bond_from_its_H_to_Mo_ang": 1.94}, "vdW-DF2": {"lattice_longer_by_percent": 2.7, "bond_from_its_H_to_Mo_ang": 1.95}, "RPBE": {"lattice_longer_by_percent": 1.0, "bond_from_its_H_to_Mo_ang": 1.94}}, "orbital_levels_from_the_vacuum_eV": {"about": "An empty level within 1.2 eV of the vacuum is left out.", "r²SCAN+rVV10": {"free_adsorbate": {"highest_filled": -7.98}}}, "runs_below": "They are those on the slab with its adsorbate, and any that ran out of memory. The references' had like inputs, and are left out with their warnings. The first steps were stopped after six on purpose, which the DFT code can call a failure.", "run_times": ["relaxations with a learned potential, and not DFT, 2 runs (65 atoms): 1 to 4 s each on one shared H100.", "anneals by molecular dynamics, and relaxations with a learned potential, and not DFT (65 atoms): 30 s on one shared H100.", "search for poses with the learned potential PET-MAD-S 1.6.0 and D3 (65 atoms): 189 s on 16 vCPUs (AMD EPYC).", "r²SCAN+rVV10 first steps from several poses in the DFT code (65 atoms): 667 s on 8 vCPUs (AMD EPYC).", "r²SCAN+rVV10 relaxation (65 atoms): 192 s on 8 vCPUs (AMD EPYC).", "r²SCAN+rVV10 forces at displaced structures, for vibrations, in the DFT code (65 atoms): 426 s on 8 vCPUs (AMD EPYC).", "r²SCAN+rVV10 single point (65 atoms): 661 s on 16 vCPUs (AMD EPYC).", "r²SCAN+rVV10 single point (65 atoms): 234 s on 8 vCPUs (AMD EPYC).", "rev-vdW-DF2 relaxation (65 atoms): 95 s on 8 vCPUs (AMD EPYC).", "rev-vdW-DF2 single point (65 atoms): 74 s on 8 vCPUs (AMD EPYC).", "vdW-DF2 relaxation (65 atoms): 139 s on 8 vCPUs (AMD EPYC).", "vdW-DF2 single point (65 atoms): 88 s on 8 vCPUs (AMD EPYC).", "RPBE relaxation (65 atoms): 115 s on 8 vCPUs (AMD EPYC).", "RPBE single point (65 atoms): 71 s on 8 vCPUs (AMD EPYC)."]}